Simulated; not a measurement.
{"formula": "YHfF7", "space_group": "P2_1", "property": "dielectric response", "method": {"name": "r²SCAN perturbation theory, at 0 K", "program": "dft", "known_error": "In our tests against measurements, in r²SCAN, electronic permittivities under 5, in transition metals' compounds, were typically 10% off (4 crystals), and static ones under 20 were 4% off (85, mostly measured at room temperature)."}, "notes": ["The indices and the reflectance, at normal incidence, hold well below the gap and above the vibrations, and the polarisability is by Clausius and Mossotti's relation. A single permittivity is a mean over directions, and the single index and the reflectance follow from the mean electronic permittivity. The principal indices are listed lowest first, and the birefringence is their spread.", "Tensors have x along a and y in the plane of a and b, and a Born tensor is that of the atom at its site's listed position, with a row for each direction of the field. An element's sites are numbered in the structure's order.", "The listed frequencies are harmonic, at Γ and transverse, with each degenerate set given once. Stability away from Γ wasn't calculated.", "The static permittivity is for a cell that keeps its shape, so it leaves out any part from a piezoelectric strain.", "The values leave out spin–orbit coupling.", "The remaining notes are on the crystal's structure and ground state.", "The gap of a halide in r²SCAN is typically 25 to 35% too narrow, by our tests."], "values": {"static_permittivity": 7.44, "electronic_permittivity": 2.19, "ionic_permittivity": 5.24, "refractive_index": 1.48, "principal_refractive_indices": [1.475, 1.482, 1.486], "birefringence": 0.011, "reflectance_below_the_gap": 0.038, "electronic_polarisability_Å3_per_formula_unit": 9.39, "static_permittivity_tensor": [[7.62, 0, -0.8], [0, 7.68, 0], [-0.8, 0, 7.01]], "electronic_permittivity_tensor": [[2.18, 0, -0.01], [0, 2.2, 0], [-0.01, 0, 2.21]], "born_charges_e": [{"site": "Y", "mean": 3.96, "tensor": [[3.83, 0.04, 0.02], [0.05, 4.03, 0.05], [-0.03, -0.04, 4.02]]}, {"site": "Hf", "mean": 4.67, "tensor": [[4.7, 0.01, -0.09], [-0.04, 4.62, 0.01], [-0.05, -0.02, 4.69]]}, {"site": "F1", "mean": -1.2, "tensor": [[-0.86, 0.31, -0.25], [0.3, -1.4, 0.64], [-0.19, 0.6, -1.36]]}, {"site": "F2", "mean": -1.21, "tensor": [[-1.47, 0.83, 0.1], [0.86, -1.45, -0.07], [0.08, -0.07, -0.72]]}, {"site": "F3", "mean": -1.22, "tensor": [[-1.43, -0.85, 0.13], [-0.82, -1.51, 0.08], [0.11, 0.07, -0.72]]}, {"site": "F4", "mean": -1.29, "tensor": [[-0.67, -0.01, 0.07], [0, -0.65, 0.03], [0.06, 0.03, -2.54]]}, {"site": "F5", "mean": -1.17, "tensor": [[-0.88, 0.01, 0.38], [0, -0.66, -0.01], [0.37, 0, -1.97]]}, {"site": "F6", "mean": -1.28, "tensor": [[-1.63, -0.92, -0.18], [-0.92, -1.49, -0.16], [-0.18, -0.17, -0.71]]}, {"site": "F7", "mean": -1.26, "tensor": [[-1.59, 0.88, -0.18], [0.94, -1.5, 0.19], [-0.17, 0.17, -0.7]]}], "infrared_active_frequencies_cm-1": [32, 34, 56, 58, 71, 89, 106, 122, 134, 135, 144, 145, 152, 159, 160, 171, 175, 177, 183, 183, 188, 189, 202, 209, 216, 218, 219, 241, 243, 260, 266, 266, 282, 285, 293, 308, 319, 421, 455, 465, 467, 477, 477, 487, 487, 492, 499, 503, 595, 628, 647], "permittivity_that_each_adds": [0.13, 0.11, 0.0, 0.02, 0.02, 0.0, 0.01, 0.01, 0.14, 0.02, 0.01, 0.14, 0.17, 0.06, 0.11, 0.27, 0.02, 0.2, 0.55, 0.67, 0.12, 0.37, 0.09, 0.42, 0.06, 0.02, 0.23, 0.01, 0.09, 0.01, 0.0, 0.01, 0.0, 0.01, 0.0, 0.01, 0.0, 0.04, 0.01, 0.24, 0.06, 0.11, 0.33, 0.3, 0.01, 0.01, 0.01, 0.01, 0.0, 0.0, 0.0], "other_optical_frequencies_cm-1": [], "highest_polar_longitudinal_frequency_cm-1": 648}, "structure": {"cell": {"a": 6.021, "b": 5.748, "c": 8.196, "beta": 103.04}, "sites": [["Y", "2a", 0.153, 0, 0.1872], ["Hf", "2a", 0.3154, 0.9922, 0.7256], ["F", "2a", 0.04, 0.2955, 0.0186], ["F", "2a", 0.0686, 0.2299, 0.7086], ["F", "2a", 0.0999, 0.7222, 0.7089], ["F", "2a", 0.2662, -0.0019, 0.4767], ["F", "2a", 0.3629, 0.9898, 0.9748], ["F", "2a", 0.4395, 0.2535, 0.2655], ["F", "2a", 0.4337, 0.729, 0.2546]], "relaxed_in": "r²SCAN", "starting_structure": "a calculated one from the Materials Project"}, "ground_state": {"method": "r²SCAN", "program": "dft", "energy_above_hull_meV_per_atom": 14, "magnetic_order": "none"}, "notes_on_the_results": {"notes": ["Of the 5.24 that the ions add to the mean permittivity, 0.67 comes from the vibration at 183 cm⁻¹ (kinetic energy 45% F, 41% Y and 14% Hf), 0.55 from that at 183 cm⁻¹ (65% F and 32% Y) and 0.42 from that at 209 cm⁻¹ (74% F and 25% Y). The lowest vibration that adds 0.1 or more is at 32 cm⁻¹ (97% F), and adds 0.13. The polar vibrations' mean frequency, weighted by what each adds and taken over inverse squares, is 121 cm⁻¹.", "The lowest optical vibration's kinetic energy is 97% F, and the highest one's 99% F."]}, "run_times": {"this_property": ["r²SCAN DFPT Γ-point phonons, permittivity and Born charges with their ground state (18 atoms, 36 k-points, further k-points of its own for the field's response): 5 s on one H100 GPU."]}}